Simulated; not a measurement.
{"formula": "MgGa2SiAs4", "space_group": "I-42m", "property": "point defect", "of": {"defect": "Ga on Mg's site"}, "method": {"name": "HSE06 supercell at one k-point, with the atoms held where r²SCAN left them after a search in PBEsol, and corrected for its size", "program": "VASP 6.6.1, with our DFT code for the band gap and the permittivities, and pydefect 0.10.1 for the correction", "known_error": "This sort of defect wasn't checked systematically, but donors' levels deeper than 0.1 eV were 0.3 eV from measured ones on average, and anion vacancies' 0.5 eV."}, "notes": ["Charges from +1 to −1 were calculated, in a supercell of 48 atoms whose images lie 10.7 Å apart. There, at one mean-value k-point, away from Γ, VASP relaxed eleven defect structures with PBEsol, and then, with r²SCAN, the best at each charge that the defect held. A relaxation stops, often at its first step in the second functional, once it is predicted to gain under 4 meV more in the first or 8 meV in the second, and that gain is counted. One that runs out of steps may have up to 50 meV left. The size correction (after Kumagai and Oba) uses a static permittivity of 12.5.", "Only the nearest neighbours are listed, so longer bonds may be left out.", "A shallow level's depth isn't the hybrid's own, since the model takes its mass and permittivity from the study in r²SCAN.", "The remaining notes are on the crystal's structure and ground state.", "The gap in r²SCAN is typically 20 to 30% too narrow, by our tests."], "caution": "Some of these results are doubtful; see the notes after them.", "values": {"host_band_gap_eV": 1.55, "stable_charges": [1, 0], "transition_levels": [{"charges": "+1/0", "above_valence_band_eV": 1.54, "below_conduction_band_eV": 0.01, "kind": "shallow donor"}]}, "structure": {"cell": {"a": 5.769, "c": 11.111}, "sites": [["Mg", "2a", 0, 0, 0], ["Ga", "4d", 0, 0.5, 0.25], ["Si", "2b", 0, 0, 0.5], ["As", "8i", 0.2341, 0.2341, 0.3751]], "relaxed_in": "r²SCAN", "starting_structure": "a calculated one from the Alexandria database"}, "ground_state": {"method": "r²SCAN", "program": "our DFT code", "energy_above_hull_meV_per_atom": 14, "magnetic_order": "none"}, "notes_on_the_results": {"notes": ["VASP then ran HSE06 on two of the defect's structures and on the perfect cell, with the atoms held. Those are the states that were stable in r²SCAN or might become so, and the hybrid hasn't tested any other charge. The valence-band top is the perfect cell's highest level, moved by r²SCAN's step from its k-point to the true top, and the gap of 1.6 eV is HSE06's by our DFT code.", "As the Fermi level rises through the gap, the defect's charge goes from +1 to 0. (+1/0) is shallow: no deeper state of its electron was found, and a hydrogen-like model with a calculated band mass of 0.12 free-electron masses binds it by roughly 0.011 eV. No negative state was found to be stable in the gap.", "Counting from the valence-band top, the study from r²SCAN's energies, in the same gap, has (+1/0) shallow, about 0.011 eV from the conduction-band bottom by a hydrogen-like model.", "At a charge of +1, it has 4 As at 2.49 Å, where Mg had 4 As at 2.58 Å.", "In HSE06 some of the charge is in a band at a charge of 0, so that state is left out.", "These further numbers aren't settled. A state at a charge of 0 isn't counted, since some of the charge is in a band. If it is counted, then by HSE06's own states, at +1 and 0, (+1/0) lies 0.50 eV inside the conduction band. The energy of so spread an electron depends on the cell. At its one k-point, the perfect crystal's lowest empty level lies 0.81 eV above the conduction-band bottom, and the electron gains up to 0.12 eV by exchange with itself."]}, "run_times": {"this_property": ["Our DFT code, r²SCAN single point (8 atoms, 75 k-points): 7 s on 4 vCPUs (AMD EPYC).", "Our DFT code, HSE06 single point with band energies (8 atoms, 75 k-points, bands at 2 k-points): 46 s on 16 vCPUs (AMD EPYC).", "Our DFT code, r²SCAN single point with band energies (8 atoms, 5×5×5 k-mesh, bands at 4 k-points): 8 s on 4 vCPUs (AMD EPYC).", "Our DFT code, r²SCAN DFPT Γ-point phonons, permittivity and Born charges with their ground state (8 atoms, 147 k-points, 8×8×8 k-mesh for the density and further k-points of its own for the field's response): 46 s on 16 vCPUs (AMD EPYC).", "pydefect, finite-size charge corrections, 11 runs: 2 s each on 4 vCPUs (AMD EPYC), summing to 22 s.", "Its runs, timed or not, include those on the perfect crystal, and the semilocal search for the defect's structures."]}}